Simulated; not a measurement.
{"material": "amorphous SiO₂/largely crystalline HfO₂ with an oxide layer of 50% Al and 50% Ta, at 10.9×10¹⁴ cations/cm²", "family": "thinner and thicker dipole layers between amorphous silica and largely crystalline hafnia", "design": {"dopant": "Ta", "codopant": "Al", "share": 50, "cations": 12}, "added_cations_1e14_per_cm2": {"Al": 5.44, "Ta": 5.44}, "method": "Learned potentials made this structure. NEP89 quenched the two films, and PET-MAD relaxed them, and then, with every mass set to 25 u, melted the middle of the stack at 5000 K, held it at 3200 K for 4.5 ps, cooled it to 1400 K in 9 ps and then to 100 K, and relaxed it. r²SCAN at 500 eV (PAW, Γ point, dipole correction) then relaxed it for up to 12 steps, towards 0.12 eV/Å. Atoms tagged 0 stayed where the potentials put them, and those tagged 2 moved as one body. The undoped stacks' and crystalline oxides' values were calculated beforehand in the DFT code, with the same PAW files. A threshold shift is the vacuum step of a blank, which is the same stack with a layer of HfO₂, less this stack's. The blank's layer has as many cations as this one. What HSE06 adds to the blank is taken from a blank with eight. No cell was tested for whether bonds still join the silica to the hafnia.", "check_against_measurements": "At this dose the method failed its check. With La, Al and Y, mean shifts from the blank were 0.37 V off, where predicting no shift gives 0.29, though the three came out in the measured order. From the stack with no layer, which wasn't the check's zero, they were 0.20 V off. The measured values were interpolated or scaled from other doses, and the other elements and quantities are unchecked at this one. Measured with Al alone, in other stacks: +40 mV for each 10¹⁴/cm² (Suarez-Segovia et al., IEEE Electron Device Letters), and +0.12 V for 0.56 nm of its oxide (Zheng et al., IEEE Transactions on Electron Devices, 2022). Measured with Ta alone, in other stacks: about +0.1 V from a cap of unknown dose (Sato et al., VLSI Symposium 2008).", "limits": "There is no silicon channel, gate metal or fixed charge, and the layer was put at the interface by hand. The potentials have no explicit long-range electrostatics. PET-MAD's energies favour large dipoles more than r²SCAN's do, so it probably exaggerates differences between layers. The slab's free faces can set its gap. The melt's height is fixed by an assumed volume for each oxide, which the added thickness mostly repeats.", "note": "This is one small glass. Its step scatters from glass to glass by 0.6 to 1.2 V, depending on the layer, so only the mean of many is a prediction. A state's shares are as the DFT code divides it among the atoms, and another division would give other shares.", "zero_of_the_shifts": "The blank only adds HfO₂ to HfO₂, which should shift nothing, yet its vacuum step lies 0.41 ± 0.05 V from that of the stack with no layer, for an unknown cause. So the zero of these shifts is unsure by about that much, and those from the blank were mostly more negative than the measured ones.", "threshold_shift_of_all_cells_V": {"mean": 0.024, "standard_error": 0.073, "cells": 128, "mean_from_the_stack_with_no_layer": 0.434}, "r2SCAN": {"vacuum_step_hafnia_less_silica_eV": -0.781, "slab_gap_eV": 3.226, "highest_filled_state_shares": {"O": 0.95, "Si": 0.01, "Hf": 0.0, "Ta": 0.01, "Al": 0.04}, "lowest_empty_state_shares": {"O": 0.32, "Si": 0.01, "Hf": 0.02, "Ta": 0.63, "Al": 0.01}, "threshold_shift_V": -0.967, "largest_force_left_eV_per_angstrom": 0.086, "dopants": {"Al": {"effective_coordination_number": 3.98, "oxygen_bond_angstrom": 1.795, "share_of_its_oxygens_on_Si": 0.19, "share_of_its_oxygens_on_Hf": 0.48}, "Ta": {"effective_coordination_number": 5.17, "oxygen_bond_angstrom": 1.952, "share_of_its_oxygens_on_Si": 0.16, "share_of_its_oxygens_on_Hf": 0.68}}, "Si_O_Si_bridges": 44, "oxygens_on_one_Si": 8, "O_O_bonds": 0}, "structure_from_the_learned_potentials": {"cell_angstrom": [10.5, 10.5, 31.0], "elements": "O Si O O O Si Si Si Si O O Si O O O O Si O O O O O O Si O Si O O O O O Si O O O O Si O O Si O O Si O Si Si O O O Si Si Si Si O Si Si O Si O O O Si Si O O O O O O O O O O Hf O O O Hf Hf Hf O O O Hf O O O O Hf Hf Hf Hf O Hf Hf O O O O O Hf Hf O O O Hf Hf Hf O O O O O O O Hf O O O O O O O Hf O O Hf Hf Hf O O Hf O O O O Hf O O O O O O Hf Ta Al O O O O Al O Ta O Ta Al O Al O O O O O O O O Al Al Ta O O O O Ta O O O O O Ta", "tags": "100111011111110000011000110101110111101010111000010100011101000001110001222211122121211111112122112221212221222211121112211212122111221122112212111111111111111111111111111111111111", "positions_angstrom": [[4.742, 9.486, 12.273], [4.524, 10.298, 6.134], [1.972, 4.996, 6.68], [3.357, 10.43, 10.236], [3.09, 3.847, 13.588], [3.911, 2.895, 12.511], [3.104, 3.962, 7.251], [0.724, 5.257, 11.61], [6.005, 9.142, 11.358], [0.704, 8.732, 10.614], [0.366, 3.637, 11.556], [0.721, 9.563, 12.029], [3.435, 1.371, 12.483], [7.126, 5.068, 10.994], [4.598, 0.019, 7.772], [3.506, 0.895, 5.471], [0.924, 6.164, 7.146], [7.426, 4.479, 6.528], [9.435, 8.549, 8.844], [1.061, 5.748, 13.166], [7.006, 10.497, 11.901], [1.912, 10.171, 7.076], [0.801, 6.593, 8.715], [9.848, 1.529, 6.479], [10.426, 8.729, 13.154], [5.848, 3.317, 16.801], [3.828, 8.836, 5.91], [8.844, 2.073, 11.992], [4.62, 3.964, 6.583], [0.427, 0.663, 11.708], [2.124, 5.497, 10.845], [10.481, 7.55, 9.772], [3.237, 8.404, 8.429], [5.5, 2.951, 12.873], [5.573, 5.533, 13.126], [3.552, 5.423, 16.094], [3.447, 10.38, 11.883], [7.57, 10.186, 7.728], [7.512, 4.284, 14.232], [2.565, 8.672, 6.954], [8.667, 0.249, 10.045], [9.697, 3.078, 6.885], [5.965, 4.114, 13.901], [6.516, 7.626, 11.662], [5.977, 6.061, 11.62], [2.15, 1.126, 6.354], [9.974, 0.565, 7.792], [9.91, 5.659, 6.762], [6.497, 2.114, 7.115], [3.492, 4.889, 10.277], [7.138, 0.727, 6.544], [7.894, 1.237, 11.032], [8.919, 4.444, 7.233], [8.658, 4.427, 8.852], [4.135, 9.626, 9.057], [7.325, 4.029, 9.762], [5.569, 9.214, 9.795], [10.453, 2.163, 12.258], [6.092, 4.233, 8.73], [2.256, 9.551, 12.537], [2.488, 2.455, 7.25], [8.942, 10.105, 8.61], [6.124, 3.7, 7.186], [1.508, 7.546, 6.472], [8.492, 1.073, 5.699], [4.672, 5.961, 10.648], [7.167, 2.44, 10.205], [10.168, 6.347, 10.918], [3.309, 4.565, 8.716], [6.03, 0.002, 5.598], [0.724, 1.404, 5.622], [3.769, 3.481, 11.02], [3.571, 2.747, 23.711], [5.321, 3.864, 23.992], [0.074, 5.274, 23.51], [5.314, 5.235, 25.461], [3.687, 1.874, 19.939], [7.094, 0.367, 21.461], [8.612, 3.044, 20.232], [7.074, 1.281, 25.102], [7.072, 0.024, 23.52], [1.819, 4.127, 21.81], [1.82, 10.484, 25.474], [5.328, 3.047, 20.167], [7.068, 7.998, 23.703], [5.362, 9.371, 21.891], [1.982, 9.37, 21.744], [10.135, 8.113, 16.011], [10.439, 3.452, 17.524], [3.625, 0.332, 21.421], [0.016, 5.352, 21.375], [1.892, 2.748, 20.166], [3.559, 5.275, 23.51], [7.697, 0.495, 18.236], [8.825, 3.862, 23.995], [8.818, 5.237, 25.462], [9.258, 6.513, 20.351], [6.732, 9.686, 19.788], [8.826, 10.485, 25.472], [5.322, 10.485, 25.475], [5.319, 9.115, 24.002], [3.434, 5.552, 21.468], [3.568, 0.023, 23.518], [5.38, 1.478, 21.687], [0.074, 2.748, 23.713], [3.565, 6.526, 25.096], [1.822, 3.865, 23.999], [0.106, 0.042, 21.18], [0.073, 0.025, 23.514], [0.067, 7.999, 23.706], [5.325, 2.428, 25.522], [1.814, 7.678, 25.525], [3.254, 4.563, 19.667], [5.338, 6.343, 18.162], [1.75, 1.398, 21.672], [3.573, 1.278, 25.102], [4.75, 3.68, 17.966], [8.675, 9.282, 21.868], [3.582, 0.581, 16.888], [1.824, 2.427, 25.529], [5.319, 7.675, 25.524], [8.452, 7.929, 18.231], [4.996, 4.194, 21.725], [7.066, 6.528, 25.091], [1.146, 4.272, 15.89], [7.064, 5.274, 23.506], [7.413, 6.006, 18.492], [8.819, 9.116, 23.998], [0.073, 1.276, 25.102], [9.368, 5.199, 17.566], [4.072, 7.169, 20.498], [2.167, 8.24, 19.951], [7.075, 2.748, 23.708], [8.815, 7.677, 25.523], [8.97, 1.448, 21.488], [6.959, 1.797, 19.851], [1.817, 9.116, 23.999], [3.567, 7.998, 23.712], [6.47, 9.657, 17.059], [2.228, 6.818, 18.103], [1.818, 5.236, 25.472], [8.823, 2.428, 25.529], [9.052, 2.242, 18.373], [0.067, 6.529, 25.096], [3.757, 5.504, 17.96], [5.386, 8.454, 20.322], [8.907, 10.296, 16.849], [1.121, 0.788, 19.426], [1.689, 7.044, 15.23], [3.81, 9.526, 19.826], [5.281, 0.33, 16.312], [8.992, 4.128, 21.887], [1.835, 0.718, 17.569], [9.048, 10.292, 19.596], [2.185, 5.113, 14.734], [1.24, 7.797, 16.831], [9.306, 3.259, 15.848], [9.809, 1.734, 15.045], [1.81, 2.734, 18.07], [0.376, 2.261, 13.779], [1.657, 6.595, 21.098], [7.53, 6.681, 16.365], [5.286, 3.632, 15.314], [8.441, 0.994, 14.389], [7.046, 4.351, 17.052], [1.619, 9.273, 17.74], [0.118, 7.437, 14.312], [7.119, 0.032, 13.971], [8.179, 8.651, 16.265], [0.557, 1.28, 16.342], [7.084, 4.333, 19.715], [0.173, 8.662, 20.179], [0.064, 3.884, 19.786], [8.487, 5.074, 15.671], [9.488, 6.103, 14.548], [5.574, 0.357, 14.639], [6.84, 7.293, 20.129], [6.219, 1.744, 17.072], [7.627, 8.904, 14.528], [8.618, 8.352, 20.081]]}, "structure_after_r2SCAN": {"cell_angstrom": [10.5, 10.5, 31.0], "elements": "O Si O O O Si Si Si Si O O Si O O O O Si O O O O O O Si O Si O O O O O Si O O O O Si O O Si O O Si O Si Si O O O Si Si Si Si O Si Si O Si O O O Si Si O O O O O O O O O O Hf O O O Hf Hf Hf O O O Hf O O O O Hf Hf Hf Hf O Hf Hf O O O O O Hf Hf O O O Hf Hf Hf O O O O O O O Hf O O O O O O O Hf O O Hf Hf Hf O O Hf O O O O Hf O O O O O O Hf Ta Al O O O O Al O Ta O Ta Al O Al O O O O O O O O Al Al Ta O O O O Ta O O O O O Ta", "tags": "100111011111110000011000110101110111101010111000010100011101000001110001222211122121211111112122112221212221222211121112211212122111221122112212111111111111111111111111111111111111", "positions_angstrom": [[4.745, 9.525, 12.259], [4.524, 10.298, 6.134], [1.972, 4.996, 6.68], [3.369, 10.462, 10.22], [3.055, 3.937, 13.526], [3.887, 2.967, 12.482], [3.104, 3.962, 7.251], [0.727, 5.351, 11.543], [6.01, 9.194, 11.342], [0.778, 8.788, 10.522], [0.394, 3.735, 11.456], [0.748, 9.665, 11.912], [3.438, 1.434, 12.447], [7.118, 5.109, 10.974], [4.598, 0.019, 7.772], [3.506, 0.895, 5.471], [0.924, 6.164, 7.146], [7.426, 4.479, 6.528], [9.435, 8.549, 8.844], [1.038, 5.89, 13.075], [6.976, 10.589, 11.849], [1.912, 10.171, 7.076], [0.801, 6.593, 8.715], [9.848, 1.529, 6.479], [10.375, 8.876, 13.003], [5.806, 3.552, 16.698], [3.828, 8.836, 5.91], [8.897, 2.136, 11.865], [4.62, 3.964, 6.583], [0.508, 0.77, 11.559], [2.136, 5.613, 10.802], [10.503, 7.593, 9.743], [3.237, 8.404, 8.429], [5.484, 3.05, 12.805], [5.49, 5.642, 13.041], [3.551, 5.649, 15.962], [3.462, 10.438, 11.865], [7.57, 10.186, 7.728], [7.469, 4.442, 14.11], [2.565, 8.672, 6.954], [8.663, 0.238, 10.043], [9.697, 3.078, 6.885], [5.925, 4.24, 13.808], [6.54, 7.683, 11.621], [5.971, 6.133, 11.551], [2.15, 1.126, 6.354], [9.974, 0.565, 7.792], [9.91, 5.659, 6.762], [6.497, 2.114, 7.115], [3.491, 4.958, 10.251], [7.138, 0.727, 6.544], [7.899, 1.276, 10.984], [8.919, 4.444, 7.233], [8.658, 4.427, 8.852], [4.135, 9.626, 9.057], [7.321, 4.052, 9.755], [5.569, 9.229, 9.783], [10.499, 2.249, 12.132], [6.092, 4.233, 8.73], [2.254, 9.619, 12.505], [2.488, 2.455, 7.25], [8.942, 10.105, 8.61], [6.124, 3.7, 7.186], [1.508, 7.546, 6.472], [8.492, 1.073, 5.699], [4.684, 6.034, 10.56], [7.147, 2.461, 10.173], [10.144, 6.426, 10.883], [3.309, 4.565, 8.716], [6.03, 0.002, 5.598], [0.724, 1.404, 5.622], [3.733, 3.552, 10.996], [3.526, 3.077, 23.528], [5.276, 4.194, 23.81], [0.03, 5.604, 23.328], [5.27, 5.565, 25.278], [3.645, 2.17, 19.785], [7.053, 0.645, 21.278], [8.591, 3.314, 20.076], [7.029, 1.611, 24.919], [7.027, 0.354, 23.337], [1.774, 4.435, 21.638], [1.775, 10.815, 25.291], [5.309, 3.316, 20.02], [7.024, 8.328, 23.52], [5.318, 9.67, 21.698], [1.95, 9.671, 21.559], [10.112, 8.323, 15.838], [10.402, 3.698, 17.377], [3.579, 0.626, 21.24], [-0.024, 5.646, 21.192], [1.855, 3.035, 20.011], [3.515, 5.605, 23.328], [7.687, 0.761, 18.059], [8.78, 4.193, 23.812], [8.773, 5.568, 25.279], [9.2, 6.765, 20.14], [6.7, 9.955, 19.605], [8.782, 10.815, 25.289], [5.277, 10.816, 25.292], [5.274, 9.446, 23.819], [3.38, 5.852, 21.29], [3.523, 0.353, 23.335], [5.345, 1.774, 21.515], [0.029, 3.078, 23.53], [3.52, 6.856, 24.913], [1.777, 4.195, 23.816], [0.068, 0.333, 21.015], [0.028, 0.355, 23.331], [0.023, 8.329, 23.523], [5.28, 2.758, 25.339], [1.769, 8.008, 25.343], [3.166, 4.848, 19.495], [5.326, 6.614, 17.982], [1.703, 1.7, 21.512], [3.528, 1.608, 24.919], [4.72, 3.942, 17.855], [8.617, 9.571, 21.692], [3.562, 0.826, 16.757], [1.779, 2.758, 25.346], [5.274, 8.005, 25.341], [8.418, 8.19, 18.066], [4.947, 4.503, 21.538], [7.022, 6.858, 24.908], [1.124, 4.492, 15.769], [7.019, 5.604, 23.324], [7.391, 6.271, 18.362], [8.775, 9.446, 23.815], [0.029, 1.607, 24.919], [9.341, 5.444, 17.398], [4.027, 7.449, 20.291], [2.118, 8.536, 19.765], [7.031, 3.079, 23.525], [8.77, 8.008, 25.34], [8.946, 1.725, 21.314], [6.941, 2.069, 19.694], [1.772, 9.446, 23.816], [3.522, 8.329, 23.529], [6.462, 9.896, 16.888], [2.201, 7.084, 17.924], [1.773, 5.566, 25.29], [8.778, 2.758, 25.346], [9.02, 2.494, 18.206], [0.023, 6.86, 24.913], [3.737, 5.782, 17.83], [5.341, 8.737, 20.136], [8.901, 10.518, 16.694], [1.109, 1.025, 19.275], [1.661, 7.236, 15.08], [3.773, 9.816, 19.642], [5.243, 0.562, 16.188], [8.956, 4.425, 21.704], [1.809, 0.964, 17.419], [9.012, 10.565, 19.43], [2.199, 5.294, 14.621], [1.22, 8.042, 16.652], [9.292, 3.485, 15.691], [9.752, 1.929, 14.924], [1.764, 2.972, 17.92], [0.371, 2.343, 13.662], [1.61, 6.893, 20.91], [7.509, 6.916, 16.205], [5.223, 3.8, 15.212], [8.34, 1.255, 14.282], [7.005, 4.592, 16.901], [1.57, 9.515, 17.581], [0.088, 7.581, 14.159], [7.049, 0.248, 13.884], [8.158, 8.872, 16.11], [0.52, 1.491, 16.198], [7.062, 4.598, 19.552], [0.123, 8.936, 20.03], [0.03, 4.16, 19.613], [8.439, 5.292, 15.525], [9.417, 6.298, 14.36], [5.498, 0.57, 14.513], [6.791, 7.57, 19.963], [6.176, 1.979, 16.954], [7.584, 9.125, 14.377], [8.581, 8.631, 19.915]]}, "run_times": ["melt and quench of 2 cells with the learned potential PET-MAD, 64 runs (180 atoms): 3,320 to 6,117 s each on 4 vCPUs (AMD EPYC, Intel Xeon).", "r²SCAN relaxation, 128 runs (180 atoms): 128 to 906 s each on 16 vCPUs (AMD EPYC, Intel Xeon).", "HSE06 single point, 4 runs (180 atoms): 454 to 671 s each on 16 vCPUs (AMD EPYC)."]}